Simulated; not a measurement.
{"formula": "C16H36Ag2N4O5", "space_group": "C2", "property": "surface energy and band edges", "of": {"face": "(2 0 -1)", "termination": "H, with H at 0.19 Å and CH5N at 1.19 Å beneath it as cut"}, "method": {"name": "r²SCAN+rVV10 on a slab, with HSE06 for the band edges that are marked so", "program": "dft", "known_error": "In our tests on ten faces, ionisation energies were on average 0.4 eV off in HSE06 and 0.8 in r²SCAN, and up to 1.1 and 1.7 too low (MgO), and seven faces' affinities 0.3 and 0.4 eV off on average, and up to 0.9 and 1.2; the surface energy is untested."}, "notes": ["Layers, chains or molecules can stay where the learned potential left them, with forces under the limit, so the outer atoms' moves are unsure.", "The cut breaks only hydrogen bonds, 3.6 H···O (1.89 Å) per nm², for the two new faces together.", "The slab is bare and stoichiometric. A learned potential (PET-OMat) chose its cut and starting positions, from which r²SCAN+rVV10 relaxed it, with its middle held. A reconstruction may have been missed.", "The remaining notes are on the crystal's structure and ground state.", "r²SCAN+rVV10 puts Cu's and Ag's filled d levels too high, so such a compound's gap is typically 0.6 to 1.1 eV too narrow, and can close."], "structure": {"cell": {"a": 19.713, "b": 5.146, "c": 13.553, "beta": 128.69}, "sites": [["Ag", "4c", 0.1675, -0.0044, 0.0795], ["C", "4c", 0.0065, 0.5055, 0.272], ["C", "4c", 0.0358, 0.2846, 0.8228], ["C", "4c", 0.1046, 0.0116, 0.5427], ["C", "4c", 0.1433, 0.1462, 0.6682], ["C", "4c", 0.172, 0.9889, 0.5221], ["C", "4c", 0.2087, 0.4789, 0.2439], ["C", "4c", 0.2246, 0.0069, 0.778], ["C", "4c", 0.2479, 0.3439, 0.3687], ["O", "2a", 0, 0.7914, 0], ["O", "4c", 0.0122, 0.1321, 0.1726], ["O", "4c", 0.1179, 0.271, 0.8951], ["N", "4c", 0.1321, 0.3356, 0.1389], ["N", "4c", 0.2369, 0.6447, 0.102], ["H", "4c", -0.0092, 0.6767, 0.7735], ["H", "4c", 0.0034, 0.9075, 0.0603], ["H", "4c", 0.0321, 0.5589, 0.6986], ["H", "4c", 0.0476, 0.1185, 0.465], ["H", "4c", 0.0727, 0.4562, 0.354], ["H", "4c", 0.0817, 0.8169, 0.5426], ["H", "4c", 0.0922, 0.4603, 0.0655], ["H", "4c", 0.0966, 0.1554, 0.6863], ["H", "4c", 0.096, 0.2746, 0.1655], ["H", "4c", 0.1443, 0.8962, 0.4315], ["H", "4c", 0.1605, 0.3477, 0.6655], ["H", "4c", 0.1892, 0.6775, 0.2479], ["H", "4c", 0.1916, 0.185, 0.5175], ["H", "4c", 0.1952, 0.5243, 0.0269], ["H", "4c", 0.1983, 0.331, 0.3811], ["H", "4c", 0.2062, 0.8081, 0.7842], ["H", "4c", 0.214, 0.1913, 0.9014], ["H", "4c", 0.2352, 0.6432, 0.6359]], "relaxed_in": "r²SCAN+rVV10", "starting_structure": "a measured one from the Crystallography Open Database", "slab": {"atoms": 189, "thickness_A": 29.3, "surface_cell": {"a": 5.15, "b": 10.98, "gamma": 76.4}}}, "values": {"surface_energy_J_per_m2": 0.15, "ionisation_energy_eV": 4.67, "electron_affinity_eV": 0.5, "ionisation_energy_hse06_eV": 5.43, "electron_affinity_hse06_eV": 0.05, "tensile_surface_stress_averaged_over_directions_N_per_m": 0.1, "outer_atoms_move_out_from_slab_middle_A": {"H": 0.14}}, "ground_state": {"method": "r²SCAN+rVV10", "program": "dft", "energy_above_hull_meV_per_atom": 95, "magnetic_order": "none"}, "run_times": {"this_property": ["The learned potential PET-OMat, first guess at the structure, which DFT may not use (63 atoms): 28 s on 4 vCPUs (Intel Xeon).", "The learned potential PET-OMat, screening and relaxations of candidate slabs, 4 runs: from 5.5 min (at most 128 atoms, 1 face) to 21 min (at most 200 atoms, 9 faces) on 16 vCPUs, summing to 48 min.", "r²SCAN+rVV10 relaxation in a fixed cell, 6 runs (8 k-points, cell with vacuum): from 75 s (126 atoms, 10 steps) to 3.0 min (189 atoms, 9 steps) on 16 vCPUs, summing to 10 min.", "r²SCAN+rVV10 single point, 12 runs: from 12 s (126 atoms, 3 k-points, cell with vacuum) to 85 s (189 atoms, 8 k-points, cell with vacuum) on 16 vCPUs, summing to 7.0 min.", "r²SCAN+rVV10 single point with band energies, 5 runs: from 9 s (63 atoms, 16 k-points, bands at 1 k-point) to 2.0 min (126 atoms, 8 k-points, bands at 18 k-points, cell with vacuum) on 16 vCPUs, summing to 5.5 min.", "HSE06 single point with band energies (63 atoms, 16 k-points, bands at 3 k-points): 95 s on 16 vCPUs (Intel Xeon).", "HSE06 single point, 3 runs (cell with vacuum): from 57 s (63 atoms, 9 k-points) to 1.7 min (126 atoms, 9 k-points) on 16 vCPUs (AMD EPYC), summing to 3.8 min.", "Together these used 20 vCPU-hours.", "These runs were for 3 cuts of its faces together."]}}